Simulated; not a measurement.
{"fragment": "CHOH", "formula": "CH2O", "covered_by": "Me-amd*, 4 in the cell, or 2.4 a nm²", "abbreviations": {"Me-amd": "N,N'-dimethylacetamidinate, C4H9N2"}, "face": "Ru(10-15)", "about": "Part of a network of reactions for the thermal atomic layer deposition of Ru on itself. The slab was cut from the crystal at rev-vdW-DF2's lattice (a = 2.711, c = 4.276 Å), and is 7.2 Å thick, with its lowest 50% of atoms held. It has narrow (0001) terraces, between steps of both close-packed sorts. In rev-vdW-DF2's tests of this slab with Cl, CO and an adatom, a finer k-mesh than the energies' moved an energy of adsorption by up to 0.01 eV (0.6%), a wider cell (where the site was the same) by 0.01 eV (0.6%), and more held layers by 0.13 eV (7.0%), where the percentages are of those energies' mean size.", "method": "Plane-wave PAW DFT in our DFT code. rev-vdW-DF2 made the structures and vibrations, from starts that learned potentials proposed, and r²SCAN+rVV10, optB88-vdW and RPBE are single points on those structures. optB88-vdW is close kin to rev-vdW-DF2, so their agreement shows little. RPBE has no dispersion, so it binds large fragments too weakly, to the slab and to each other. A star marks what is adsorbed. Energies are electronic, with no zero-point energy unless they say so. PET-MAD ran with D3 dispersion. The slab is Ru100, with its lowest 50 atoms held, in a cell of 1.69 nm² by 25 Å, with a dipole correction. Its k-mesh is 2×2 shifted for structures and 2×2 shifted for energies, which are extrapolated from a Gaussian smearing of 0.2 eV. Each energy had a search for lower electronic states. rev-vdW-DF2's also tested for a magnet, and the other methods have spin only where it found one. In a bond or a structure the slab's atoms are marked (s) and the layer's (l), and z is from the slab's highest atom under the layer alone. Atoms count as bonded within 1.22 times the sum of their covalent radii plus 0.1 Å, and hollows of different stacking aren't told apart. Wavenumbers are with the slab held still, so by the reduced mass the stretch of a bond to one of its atoms is too low, by up to about half where that atom is much the lighter. The layer is held still too, so the stretch of a heavy atom's bond to one of its light atoms can be several times too low. The layer's copies are spectators, and whatever the equation names is added to them. Every structure has that same count, which stay whole on the slab but are arranged anew, and its energy is taken against the layer alone, as its own search arranged it, which needn't be the lowest way. What is added can squeeze the spectators into the rest of a small cell, which can cost more than on a wide face at this coverage. Only a metal atom that is added, bare or in a complex, may bond to spectators, and not if one of its ligands is their like. Any other bond to one counts as another species, and so as another step. Whether such a layer would form, or last at a process's temperature, isn't tested here.", "the_layer_alone_in_rev-vdW-DF2": {"copies_by_their_bonds": {"N to 1 Ru (×2)": 4}}, "known_errors": ["Against 9 binding energies of H, O and small molecules on Ru, Rh and Ir, derived from measurements, the mean absolute error was 0.33 eV (29% of the mean size) in rev-vdW-DF2, 0.49 (43%) in r²SCAN+rVV10, 0.33 (29%) in optB88-vdW and 0.29 (25%) in RPBE. In rev-vdW-DF2, all of them were too strong. RPBE's error is mostly that of NH₃ and two alkanes, which it binds too weakly or not at all. In rev-vdW-DF2, 7 differences between them of over 0.2 eV (0.61 on average) were 25% off, and 100% had the right sign. So rev-vdW-DF2 missed our pass mark (0.2 eV and 25%, with differences under 50% off and 85% right in sign). Trends between faces are barely tested. No measured case had a halogen, a precursor or a large ligand, or was on Mo or a compound.", "That check is of clean faces. Among spectators only two values were checked, water's binding among O on Ru and CO's barrier to burning among O on Rh (with 0.44 of a layer, against the measured 0.5), and the mean absolute error was 0.18 eV (20% of the mean size) in rev-vdW-DF2, 0.33 (37%) in r²SCAN+rVV10, 0.18 (21%) in optB88-vdW and 0.27 (30%) in RPBE. These are too few for a pass.", "A lower arrangement may exist. A fragment that is no step's reactant has seldom had such a start.", "Of 161 random states and tops on covered faces, a search twice as long from another seed found one lower by over 0.1 eV for 29 (18%), by 1.12 eV at most, and only a higher one for 25. It found one for 1 of the 2 that had none.", "In 14 random cases with no spin in the narrower cells, VASP's r²SCAN+rVV10 gave the saddles' heights over their two ends within 0.008 eV of this program's on average (1.0% of their mean size), and 0.04 eV at worst."], "search": "The learned potential PET-MAD relaxed 66 starts, and then 32 changes to the lowest. Another learned potential relaxed the lowest again. DFT relaxed 4 of the proposed structures.", "reaction": "CH4(g) + H2O(g) → CHOH* + 2 H2(g)", "its_energy_eV": {"covered": {"rev-vdW-DF2": 0.97, "r²SCAN+rVV10": 0.99, "optB88-vdW": 1.01, "RPBE": 2.4, "range": "1.43 eV, 107% of their mean size (0.04 eV without RPBE)", "signs": "agree"}, "clean": {"rev-vdW-DF2": 0.85, "r²SCAN+rVV10": 0.91, "optB88-vdW": 0.85, "RPBE": 1.5}}, "rise_from_the_clean_face_eV": {"rev-vdW-DF2": 0.12, "r²SCAN+rVV10": 0.08, "optB88-vdW": 0.16, "RPBE": 0.9, "range": "0.82 eV, 260% of their mean size (0.08 eV without RPBE)", "signs": "agree"}, "in_rev-vdW-DF2": {"bonded": "C to 2 Ru", "bonded_on_the_clean_face": "C to 2 Ru", "bonds_to_the_slab_Å": {"C1–Ru(s)": [2.05, 2.06]}, "own_bonds_Å": {"C1–H2": 1.11, "C1–O3": 1.4, "O3–H4": 0.99}, "bader_charge_e": -0.38, "bader_charges_e": {"C1": 0.13, "H2": 0.03, "O3": -1.07, "H4": 0.53}, "work_function_eV": {"the_layer_alone": 2.95, "with_it": 2.94}, "wavenumbers_cm-1": "91 118 239 397 473 475 705 977 1113 1317 2907 3285", "to_the_nearest_spectators_Å": ["H4–H(l) 2.90", "O3–H(l) 3.37", "O3–H(l) 4.08"], "structure_Å": "C1 0.00 0.00 1.44; H2 0.65 0.36 2.26; O3 -1.12 -0.63 2.00; H4 -1.68 -0.93 1.25; Ru(s) -0.42 1.40 -0.01; Ru(s) 0.96 -1.11 0.00; H(l) -4.42 -0.77 2.19; H(l) -3.14 -3.17 2.91; H(l) 1.19 -3.89 2.87"}, "notes": ["Some of the clean face's values are from a cell of another width."], "run_times": ["a search for a fragment's layers with the learned potential PET-MAD (220 atoms): 7,335 s on 16 vCPUs (AMD EPYC).", "anneals by molecular dynamics, and relaxations with a learned potential, and not DFT (160 atoms): 135 s on one shared H100.", "relaxations with a learned potential, and not DFT, 2 runs (160 to 164 atoms): 2 to 3 s each on one shared H100.", "rev-vdW-DF2 relaxation of a slab in our DFT code, 8 runs (160 to 164 atoms): 774 to 2,806 s each on 16 vCPUs (AMD EPYC, Intel Xeon).", "rev-vdW-DF2 single point on a slab in our DFT code, with a search for lower electronic states, 3 runs (160 to 164 atoms): 194 to 719 s each on 16 vCPUs (AMD EPYC, Intel Xeon).", "a search for a fragment's poses with the learned potential PET-MAD (104 atoms): 361 s on 16 vCPUs (Intel Xeon).", "a search for a fragment's poses among spectators with the learned potential PET-MAD (164 atoms): 873 s on 16 vCPUs (Intel Xeon).", "r²SCAN+rVV10 single point on a slab in our DFT code, with a search for lower electronic states, 2 runs (160 to 164 atoms): 316 to 1,005 s each on 16 vCPUs (AMD EPYC, Intel Xeon).", "optB88-vdW single point on a slab in our DFT code, with a search for lower electronic states, 2 runs (160 to 164 atoms): 80 to 250 s each on 16 vCPUs (AMD EPYC, Intel Xeon).", "RPBE single point on a slab in our DFT code, with a search for lower electronic states, 2 runs (160 to 164 atoms): 51 to 206 s each on 16 vCPUs (AMD EPYC, Intel Xeon).", "rev-vdW-DF2 force constants of an adsorbate by finite differences in our DFT code (164 atoms): 1,205 s on 16 vCPUs (Intel Xeon)."]}